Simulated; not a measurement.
{"formula": "HfPd14Al", "space_group": "P4/mmm", "property": "relaxed structure and formation energy", "method": {"name": "r²SCAN", "program": "dft", "known_error": "On alloys and other crystals with few anions or none in our tests, it missed measured formation enthalpies by 0.05 eV per atom and volumes by 1.5% on average. Its competing phases and elements may have used any of our builds. Put on one zero, their energies agreed within 0.13 meV per atom in nine of ten, but about one magnetic run in fifty ended in another state."}, "notes": ["A learned potential took the relaxation's first steps, and DFT finished it. No distortion of lower symmetry was looked for, except any that an order of spins or orbitals brings, so the crystal may be unstable against one.", "The values with spin–orbit coupling rest on a further run, with no atom moved. All the others leave it out.", "The hull is built from a list of measured and predicted phases of these elements, in the same method. Most of those were relaxed by a learned potential and then loosely by DFT, which in a few left the potential's cell as it was.", "In our tests the cohesive energies of 22 transition metals missed by 0.4 eV per atom on average, and a compound carries its elements' errors in proportion.", "The states at the Fermi level are averaged over about 0.1 eV.", "A label such as Pd1 counts that element's sites, in the structure's order.", "The formation energy is relative to hcp Hf, fcc Pd (ferromagnetic in r²SCAN, unlike the real metal; the moments lower that metal by about 10 meV per Pd atom) and fcc Al.", "Our list of phases has no other structure of this formula, so none was compared."], "structure": {"cell": {"a": 5.572, "c": 7.771}, "sites": [["Hf", "1a", 0, 0, 0], ["Pd", "1b", 0, 0, 0.5], ["Pd", "1d", 0.5, 0.5, 0.5], ["Pd", "2e", 0, 0.5, 0.5], ["Pd", "2f", 0, 0.5, 0], ["Pd", "8r", 0.2519, 0.2519, 0.2452], ["Al", "1c", 0.5, 0.5, 0]], "relaxed_in": "r²SCAN", "before_relaxation": {"source": "a calculated one from the Alexandria database", "space_group": "P4/mmm", "cell": {"a": 5.65, "c": 7.781}, "sites": [["Hf", "1a", 0, 0, 0], ["Pd", "1b", 0, 0, 0.5], ["Pd", "1d", 0.5, 0.5, 0.5], ["Pd", "2e", 0, 0.5, 0.5], ["Pd", "2f", 0, 0.5, 0], ["Pd", "8r", 0.252, 0.252, 0.2447], ["Al", "1c", 0.5, 0.5, 0]]}}, "values": {"formation_energy_eV_per_atom": -0.391, "energy_above_hull_meV_per_atom": 37, "cohesive_energy_eV_per_atom": 4.6, "band_gap_eV": 0.0, "states_at_fermi_level_per_eV_per_atom": 0.84, "unenhanced_sommerfeld_coefficient_mJ_per_K2_per_mol_of_atoms": 1.97, "density_g_per_cm3": 11.67, "volume_Å3_per_atom": 15.08, "magnetic_order": "none", "formation_energy_with_spin_orbit_eV_per_atom": -0.39, "band_gap_with_spin_orbit_eV": 0.0, "states_at_fermi_level_with_spin_orbit_per_eV_per_atom": 0.83, "dimensions_of_bonding": 3, "is_polar": false, "nearest_neighbours_Å": {"Pd–Al": 2.73, "Pd–Pd": 2.74, "Hf–Pd": 2.75}, "neighbours": {"Hf": "12 Pd (8 at 2.75 and 4 at 2.79 Å) [cuboctahedron]", "Pd1, Pd2 and Pd3": "12 Pd at 2.78 to 2.80 Å [cuboctahedron]", "Pd4": "8 Pd at 2.74 Å, 2 Hf at 2.79 Å and 2 Al at 2.79 Å [cuboctahedron]", "Pd5": "1 Al at 2.73 Å, 10 Pd at 2.74 to 2.81 Å and 1 Hf at 2.75 Å [cuboctahedron]", "Al": "12 Pd (8 at 2.73 and 4 at 2.79 Å) [cuboctahedron]"}, "shortest_distances_of_other_pairs_Å": {"Hf–Al": 3.94}, "lowest_mixture_of_other_formulas": [{"formula": "HfPd8", "space_group": "I4/mmm", "share_of_atoms": 0.562, "formation_energy_eV_per_atom": -0.453, "structure_is_from": "Alexandria"}, {"formula": "Pd5Al", "space_group": "Pnma", "share_of_atoms": 0.375, "formation_energy_eV_per_atom": -0.463, "structure_is_from": "the Materials Project"}, {"formula": "Pd", "share_of_atoms": 0.062}], "energy_above_that_mixture_meV_per_atom": 37}, "notes_on_the_results": {"notes": ["No lower state came from starting with parallel or opposed spins."]}, "run_times": {"relaxation_and_ground_state": ["The learned potential PET-MAD, first guess at the structure, which DFT may not use (16 atoms): 8 s on 4 vCPUs (AMD EPYC).", "r²SCAN single point, 19 runs (16 atoms): from 13 s (150 k-points, light settings) to 60 s (150 k-points, spin-polarised, light settings) on 4 vCPUs (Intel Xeon), summing to 9.2 min.", "r²SCAN single point, 4 runs (16 atoms): from 9 s to 40 s (both of those: 150 k-points, spin-polarised, light settings) on 16 vCPUs, summing to 78 s.", "r²SCAN relaxation, 2 runs (16 atoms, 4 steps): 11 s (150 k-points) and 16 s (864 k-points) on 16 vCPUs.", "r²SCAN single point with band energies (16 atoms, 245 k-points, bands at 100 k-points): 15 s on 16 vCPUs (Intel Xeon).", "r²SCAN single point with density of states (16 atoms, 72 k-points, 576-point k-mesh for the density of states): 5 s on 16 vCPUs (AMD EPYC).", "r²SCAN+SOC single point with density of states (16 atoms, 72 k-points, 576-point k-mesh for the density of states): 19 s on 16 vCPUs (AMD EPYC).", "Together these used 76 vCPU-minutes."]}}